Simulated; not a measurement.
{"formula": "V3O2Te4", "space_group": "C2/m", "property": "electric field gradients and quadrupole couplings", "method": {"name": "r²SCAN+rVV10", "program": "dft", "known_error": "In our tests on 74 crystals, none a known magnet or with a U, 83 quadrupole couplings lay typically 10% from the measured ones, but small ones can be far off, and in four salts with nearly degenerate d orbitals Fe's Mössbauer splittings were mostly 1.6 to 3 times too large."}, "notes": ["The gradients are for atoms at rest. Vzz is the tensor's principal value of largest size. A coupling is the size of eQVzz/h, for the isotope's tabulated quadrupole moment Q (Stone, IAEA, INDC(NDS)-0833, 2021). A site's number counts its element's sites in the structure's order.", "Spin–orbit coupling is left out, which can move the gradients at and beside Te. In our tests it moved some heavy elements' by next to nothing, and Bi's in Bi₂Se₃ by over half.", "The gradients are those of the magnetic state, whose order, uneven filling of the orbitals or slight distortion can give a site a gradient or an asymmetry that the structure's symmetry forbids. Where it makes a site's atoms differ, the largest is given. An NQR line leaves out the hyperfine field of that order, which would split it.", "The remaining notes are on the crystal's structure and ground state.", "r²SCAN+rVV10 can give a metal moments that are too large, or that the real one lacks, and can choose the wrong order.", "r²SCAN's large moments on V made several metals' volumes over 5% too large in our tests."], "caution": "Some of these results are doubtful; see the notes after them.", "values": {"sites": {"V1": {"Vzz_1e21_V_per_m2": -2.25, "asymmetry": 0.74, "Vzz_axis": "at 75° to its shortest bond (to Te)", "isotope": "51V", "quadrupole_coupling_size_MHz": 2.83, "highest_NQR_line_MHz": 0.57}, "V2": {"Vzz_1e21_V_per_m2": 3.51, "asymmetry": 0.79, "Vzz_axis": "at 62° to its shortest bond (to O)", "isotope": "51V", "quadrupole_coupling_size_MHz": 4.41, "highest_NQR_line_MHz": 0.882}, "O": {"Vzz_1e21_V_per_m2": -0.85, "asymmetry": 0.19, "isotope": "17O", "quadrupole_coupling_size_MHz": 0.528, "highest_NQR_line_MHz": 0.157}, "Te1": {"Vzz_1e21_V_per_m2": 54.7, "asymmetry": 0.34}, "Te2": {"Vzz_1e21_V_per_m2": 45.5, "asymmetry": 0.28}}}, "structure": {"cell": {"a": 14.081, "b": 3.189, "c": 10.703, "beta": 117.67}, "sites": [["V", "2a", 0, 0, 0], ["V", "4i", 0.3022, 0, 0.6319], ["O", "4i", 0.2731, 0, 0.4232], ["Te", "4i", 0.0087, 0, 0.2711], ["Te", "4i", 0.3206, 0, 0.8987]], "relaxed_in": "r²SCAN+rVV10", "starting_structure": "a calculated one, made by putting other elements into a structure from the Materials Project or the Crystallography Open Database and relaxing it with the learned potential PET-OMat"}, "ground_state": {"method": "r²SCAN+rVV10", "program": "dft", "energy_above_hull_meV_per_atom": 201, "magnetic_order": "ferromagnetic", "kind_of_order_is_decided_in_this_method": false}, "notes_on_the_results": {"notes": ["At V1, a coarser mesh of k-points changes the gradient by 7%.", "By Löwdin's projections, V1's d orbitals hold 3.83 electrons, and dxy + dx²−y² − (dxz + dyz)/2 − dz² is −0.17, with z along the axis of Vzz; V2's d orbitals hold 3.50 electrons, and dxy + dx²−y² − (dxz + dyz)/2 − dz² is −0.02, with z along the axis of Vzz. These counts move charge from anions to cations, so they compare only between sites with like neighbours, and to about 0.03 electron. A positive imbalance makes Vzz more positive, but uneven p orbitals, which aren't counted, often outweigh it.", "At O, Te1 and Te2, a coarser mesh of k-points may change the gradient by up to a quarter, or by 0.04 × 10²¹ V/m² where it is small.", "The remaining notes are on the crystal's structure and ground state.", "The crystal's relaxation moved far from the starting structure.", "The magnetic order is undecided, since the lowest states are too close to rank with confidence."]}, "run_times": {"this_property": ["r²SCAN+rVV10 single point with electric field gradients, 2 runs (9 atoms, spin-polarised): 51 s (875 k-points) and 3.3 min (2,100 k-points) on 16 vCPUs (AMD EPYC).", "r²SCAN+rVV10 single point (9 atoms, 768 k-points, spin-polarised): 1.7 min on 16 vCPUs (AMD EPYC).", "Together these used 94 vCPU-minutes."]}}